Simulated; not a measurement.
{"property": "formation energy and charge levels of a defect in a 2D semiconductor or insulator", "host": "monolayer MoS₂ (2H) under 2% biaxial compression", "formula": "MoS2", "defect": "Hf on a site of Mo", "symbol": "Hf_Mo", "series": ["Atoms on a site of Mo, in monolayer MoS₂ under 2% biaxial compression, with what is put in changing", "Hf_Mo in monolayer MoS₂, with the biaxial strain changing"], "method": "Plane-wave PAW DFT in our DFT code, on a free-standing monolayer that repeats only in its plane, with no symmetry and no vibrations. r²SCAN+rVV10 made 60 rough relaxations in a cell of 48 sites at one k-point, from different sites, remade bonds, random moves and net spins, and from the lowest neutral shapes among 120 relaxations in a learned potential. The search had no starts from the learned potential PET-MAD. In 3,051 other cases its starts gave a neutral form over 0.1 eV (4% of a typical gap) below the other first starts' in 1.0%, and such a form of another defect in 2.4%. That test covered only neutral states. r²SCAN+rVV10 relaxed the lowest few at each charge in the main cell of 108 sites at Γ, and HSE06, which has no dispersion here, relaxed the lowest few of those, and each charge's shape at the next. r²SCAN+rVV10 also tried HSE06's lowest. rev-vdW-DF2 relaxed only r²SCAN+rVV10's lowest, or failing that HSE06's. Each of these three functionals has its own lattice, which is strained and held. Forces were brought under 0.025 eV/Å. The charges from −2 to +2 were tried. The screened hybrid is a single point on HSE06's structure. It is r²SCAN with a share of exact exchange that follows the sheet's calculated screening, from 6% at short range to 100% at long range. Spin–orbit coupling is only in the values that name it, which are single points with any moment along the normal. Each listed charge's lowest state in the main cell was tested by our DFT code's search for lower electronic states. A charged cell is corrected to a lone defect by our own form of the dielectric-slab correction (after Komsa and others, Phys. Rev. X 4, 031044), with r²SCAN+rVV10's static polarisabilities and the far atoms' potentials.", "lab_check_and_known_error": "This kind missed its lab check for levels, sites and ionisation energies, and passed it for the type of doping. The levels were measured by tunnelling in Mo and W dichalcogenides on substrates, while these sheets are free, and are themselves uncertain by 0.1 to 0.35 eV. With spin–orbit shifts added, HSE06's one-electron levels missed 21 measured depths by 0.30 eV on average (14% of the gap, against a mark of 10%), mostly by being shallower, and ordered 87% of clearly different pairs rightly. Its charge transition levels missed 12 by 0.29 eV (15%), the screened hybrid's by 0.27 (14%), and both ordered only 55% rightly. HSE06 had the measured type of doping in 24 of 26 cases, and the site, shape or spin in 10 of 14, some of them measured on thicker crystals, and two hosts' ionisation energies missed by 3% on average. Before doubtful measurements were set aside those were 25 of 29, 10 of 15 and, for three hosts, 6%. No formation energy was checked against a measurement. In r²SCAN+rVV10, and mostly in Mo and W dichalcogenides, a cell about twice as large moved formation energies and levels by 0.02 eV on average (under 1% of the mean energy or gap), though a shallow carrier's can move by 0.2. In that functional VASP repeated 49 formation energies to 0.02 eV on average (0.7% of their mean size), and 99 levels to under 0.01 eV (0.3% of the gap). In 59 cases from across this kind, a search with three times the starts found an HSE06 state that was over 0.1 eV lower (4% of a typical gap) at 10 of 195 charges, by up to 0.85 eV, though at none in a Mo or W dichalcogenide.", "definitions": "A defect counts as named while its guests stay near their sites and no other atom leaves its own by most of a bond. Other defects of the same atoms, such as swaps, weren't searched in full. Charge transition levels are thermodynamic, between the lowest shapes and spins found at each charge, and include the weakly screened energy of charging a sheet in vacuum. Of the band gaps, only the screened hybrid's and G₀W₀'s have that energy too, so a level just beyond another method's edge (a negative depth) can be inside a free sheet's gap. The screened hybrid's depths can be a few tenths of an eV too large, as its gap is mostly wider than G₀W₀'s and lacks spin–orbit coupling. A substrate or a dielectric would narrow the gap, and make donors and acceptors shallower. A carrier spreads over the cell if its mean weight on the outer half of the atoms is over 60% of that on all. A charge that is only such a carrier isn't counted, and a method that doesn't hold a charge has no value for its levels. A defect that is positive at mid-gap acts as a donor, and one that is negative as an acceptor, while a neutral one may still be a deep trap. There two charges are given where a level lies within 0.1 eV, and a neutral defect's spread carrier counts as given up. The screening length is 2π times the in-plane polarisability. One-electron levels are Kohn–Sham eigenvalues above that method's valence band, aligned by the far atoms with no charge correction. They're among the ten bands on either side of the last filled one, less those that spread over the cell. Without spin or spin–orbit coupling each holds two electrons. HSE06's solid reservoirs have r²SCAN+rVV10's cells, which are scaled to its own minimum unless they hold layers, chains or molecules. In a limit that is rich in one of the host's elements, the monolayer sets the other's, and no further compound is considered. A method in which the monolayer is unstable against its elements has no such limits. Heights count from the bent sheet, and nearest atoms are in Å from the defect's middle, with z along the normal. Moments are Hirshfeld's. A small v is a vacancy.", "notes": ["Hf_Mo(+1) has another spin within 0.05 eV in HSE06, so its spin is undecided.", "Hf_Mo(+1) ended with other moments in r²SCAN+rVV10 with spin–orbit coupling than it started with.", "Hf_Mo(0) has another spin within 0.05 eV in HSE06, so its spin is undecided.", "At the charge +2, HSE06 didn't hold a further hole at the defect."], "host_values": {"lattice_constants_Å": {"HSE06": [3.087], "r²SCAN+rVV10": [3.109], "rev-vdW-DF2": [3.107]}, "bonds_in_HSE06_Å": {"Mo–S": [2.37]}, "band_gap_eV": {"HSE06": 2.5, "screened hybrid": 3.01, "r²SCAN+rVV10": 2.03, "rev-vdW-DF2": 1.81, "r²SCAN+rVV10 with spin–orbit coupling": 1.92}, "valence_band_from_the_vacuum_eV": {"HSE06": -6.28, "screened hybrid": -6.58, "r²SCAN+rVV10": -6.1, "rev-vdW-DF2": -6.07, "r²SCAN+rVV10 with spin–orbit coupling": -6.03}, "static_screening_length_in_r²SCAN+rVV10_Å": 41.1, "formation_energy_eV_per_formula_unit": {"HSE06": -2.88, "r²SCAN+rVV10": -2.73, "rev-vdW-DF2": -2.64}}, "formation_energy_when_neutral_eV": {"from hcp Hf and bcc Mo": {"HSE06": 0.48, "r²SCAN+rVV10": 0.16, "rev-vdW-DF2": 0.38}, "on the two limits": "They are lower bounds, since a guest's own compounds with the host's elements may form first, which can raise them by several eV.", "Mo-rich, with Hf from hcp Hf": {"HSE06": 0.48, "r²SCAN+rVV10": 0.16, "rev-vdW-DF2": 0.38}, "S-rich, with Hf from hcp Hf": {"HSE06": -2.4, "r²SCAN+rVV10": -2.57, "rev-vdW-DF2": -2.26}}, "charge_with_the_Fermi_level_at_mid_gap": {"HSE06": "-1", "screened hybrid": "-1", "r²SCAN+rVV10": "-1", "rev-vdW-DF2": "-1"}, "charges_stable_within_the_gap": {"HSE06": [0, -1, -2], "screened hybrid": [1, 0, -1, -2]}, "charge_transition_levels": [{"transition": "(+1/0)", "from_the_vacuum_eV": {"HSE06": -6.32, "screened hybrid": -6.31, "r²SCAN+rVV10": -6.27, "rev-vdW-DF2": -6.27, "r²SCAN+rVV10 with spin–orbit coupling": -6.27}, "above_the_valence_band_eV": {"HSE06": -0.04, "screened hybrid": 0.26, "r²SCAN+rVV10": -0.16, "rev-vdW-DF2": -0.21, "r²SCAN+rVV10 with spin–orbit coupling": -0.24}, "below_the_conduction_band_eV": {"HSE06": 2.54, "screened hybrid": 2.75, "r²SCAN+rVV10": 2.19, "rev-vdW-DF2": 2.02, "r²SCAN+rVV10 with spin–orbit coupling": 2.17}}, {"transition": "(0/-1)", "from_the_vacuum_eV": {"HSE06": -5.44, "screened hybrid": -5.44, "r²SCAN+rVV10": -5.41, "rev-vdW-DF2": -5.46, "r²SCAN+rVV10 with spin–orbit coupling": -5.4}, "above_the_valence_band_eV": {"HSE06": 0.84, "screened hybrid": 1.14, "r²SCAN+rVV10": 0.69, "rev-vdW-DF2": 0.61, "r²SCAN+rVV10 with spin–orbit coupling": 0.63}, "below_the_conduction_band_eV": {"HSE06": 1.66, "screened hybrid": 1.88, "r²SCAN+rVV10": 1.34, "rev-vdW-DF2": 1.2, "r²SCAN+rVV10 with spin–orbit coupling": 1.29}}, {"transition": "(-1/-2)", "from_the_vacuum_eV": {"HSE06": -4.52, "screened hybrid": -4.52, "r²SCAN+rVV10": -4.49, "rev-vdW-DF2": -4.55, "r²SCAN+rVV10 with spin–orbit coupling": -4.48}, "above_the_valence_band_eV": {"HSE06": 1.76, "screened hybrid": 2.06, "r²SCAN+rVV10": 1.61, "rev-vdW-DF2": 1.51, "r²SCAN+rVV10 with spin–orbit coupling": 1.55}, "below_the_conduction_band_eV": {"HSE06": 0.74, "screened hybrid": 0.95, "r²SCAN+rVV10": 0.42, "rev-vdW-DF2": 0.3, "r²SCAN+rVV10 with spin–orbit coupling": 0.38}}], "agreement_of_the_methods": "HSE06, r²SCAN+rVV10 and rev-vdW-DF2 agree on the sign of the formation energy from the elements, and span 0.32 eV, or 67% of the largest. HSE06, screened hybrid, r²SCAN+rVV10 and rev-vdW-DF2 agree on its charge at mid-gap. From the vacuum, the 4 functionals' (+1/0) levels span 0.05 eV, or 2% of HSE06's gap. From the vacuum, the 4 functionals' (0/-1) levels span 0.05 eV, or 2% of HSE06's gap. From the vacuum, the 4 functionals' (-1/-2) levels span 0.06 eV, or 2% of HSE06's gap.", "states": [{"charge": 1, "method": "HSE06", "net_spin_μB": 3, "structure": "One Hf lies on a site of Mo, with 6 S at 2.48 Å and 6 Mo at 3.18 Å.", "largest_moments_μB": ["Mo 0.32", "Mo 0.32", "Mo 0.32", "Mo 0.32", "Mo 0.32", "Mo 0.32", "Hf 0.29"], "Bader_charges_e": ["Hf +1.99"], "one_electron_levels_in_the_gap_eV": {"HSE06": ["2.06: up, empty, 66% on Mo, 34% on S", "2.37 (×2): up, empty, 51% on Mo, 49% on S", "0.58 (×2): down, empty, 62% on Mo, 30% on S, 8% on Hf", "0.78: down, empty, 51% on Mo, 37% on S, 11% on Hf"], "r²SCAN+rVV10 with spin–orbit coupling": ["0.18 (×2): empty", "0.27: empty", "1.75: empty", "1.83: empty"]}, "charge_correction_eV": 0.76, "nearest_atoms": ["Hf 0.00 0.00 0.00", "S 0.00 1.90 1.59", "S 1.65 -0.95 1.59", "S 0.00 1.90 -1.59", "S 1.65 -0.95 -1.59", "S -1.65 -0.95 1.59", "S -1.65 -0.95 -1.59", "Mo -1.56 2.76 0.00", "Mo 1.61 -2.74 0.00", "Mo 1.56 2.76 0.00", "Mo -3.18 -0.03 0.00", "Mo -1.61 -2.74 0.00", "Mo 3.18 -0.03 0.00"], "next_states_found": [{"higher_by_eV": {"HSE06": 0.02}, "net_spin_μB": 1, "structure": "One Hf lies on a site of Mo, with 6 S at 2.48 Å and 6 Mo at 3.18 Å."}]}, {"charge": 0, "method": "HSE06", "net_spin_μB": 2, "structure": "One Hf lies on a site of Mo, with 6 S at 2.47 (×4) and 2.50 (×2) Å and 6 Mo at 3.10 (×2), 3.17 (×2) and 3.20 (×2) Å.", "largest_moments_μB": ["Mo 0.33", "Mo 0.33", "Mo 0.29", "Mo 0.29", "Hf 0.20"], "Bader_charges_e": ["Hf +1.96"], "one_electron_levels_in_the_gap_eV": {"HSE06": ["2.22: up, empty, 61% on Mo, 39% on S", "0.11: down, filled, 67% on Mo, 29% on S, 5% on Hf", "0.72: down, empty, 60% on Mo, 32% on S, 8% on Hf", "0.84: down, empty, 53% on Mo, 37% on S, 10% on Hf"], "r²SCAN+rVV10 with spin–orbit coupling": ["0.06: filled", "0.31: empty", "0.38: empty", "1.79: empty"]}, "nearest_atoms": ["Hf 0.00 0.00 0.00", "S 1.60 -0.97 1.60", "S 1.61 -0.97 -1.60", "S -1.67 -0.96 1.58", "S -0.04 1.88 1.60", "S -0.04 1.88 -1.60", "S -1.67 -0.96 -1.59", "Mo 1.54 2.69 0.00", "Mo 3.10 -0.01 0.00", "Mo -1.58 2.74 0.00", "Mo 1.58 -2.74 0.00", "Mo -3.20 -0.05 0.00", "Mo -1.65 -2.75 0.00"], "next_states_found": [{"higher_by_eV": {"HSE06": 0.01}, "net_spin_μB": 0, "structure": "One Hf lies on a site of Mo, with 6 S at 2.47 (×4) and 2.49 (×2) Å and 6 Mo at 3.11 (×2), 3.17 (×2) and 3.20 (×2) Å. Its moments are opposed (a broken-symmetry state), so this isn't a true gap between multiplets."}]}, {"charge": -1, "method": "HSE06", "net_spin_μB": 1, "structure": "One Hf lies 0.05 Å sideways from a site of Mo, with 6 S at 2.45 (×2) and 2.49 (×4) Å and 6 Mo at 3.09 (×2), 3.14 (×2) and 3.20 (×2) Å.", "largest_moments_μB": ["Mo 0.30", "Mo 0.30", "Hf 0.10"], "Bader_charges_e": ["Hf +1.94"], "one_electron_levels_in_the_gap_eV": {"HSE06": ["0.12: up, filled, 58% on Mo, 37% on S, 6% on Hf", "0.19: up, filled, 67% on Mo, 29% on S, 5% on Hf", "0.23: up, filled, 58% on Mo, 34% on S, 8% on Hf", "2.39: up, empty, 54% on Mo, 46% on S", "0.24 (×2): down, filled, 62% on Mo, 32% on S, 6% on Hf", "0.95: down, empty, 55% on Mo, 36% on S, 9% on Hf"], "r²SCAN+rVV10 with spin–orbit coupling": ["0.05: filled", "0.16 (×2): filled", "0.23: filled", "0.26: filled", "0.49: empty"]}, "charge_correction_eV": 0.81, "nearest_atoms": ["Hf 0.00 0.00 0.00", "S 1.59 -0.92 1.63", "S 1.59 -0.92 -1.63", "S -0.05 1.91 1.59", "S -0.05 1.91 -1.59", "S -1.68 -0.92 1.59", "S -1.68 -0.92 -1.59", "Mo 1.52 -2.69 0.00", "Mo 3.09 0.02 0.00", "Mo 1.53 2.74 0.00", "Mo -1.61 -2.69 0.00", "Mo -1.59 2.78 0.00", "Mo -3.20 -0.02 0.00"]}, {"charge": -2, "method": "HSE06", "net_spin_μB": 0, "structure": "One Hf lies on a site of Mo, with 6 S at 2.47 Å and 6 Mo at 3.13 Å.", "Bader_charges_e": ["Hf +1.92"], "one_electron_levels_in_the_gap_eV": {"HSE06": ["0.38 (×2): filled, 61% on Mo, 33% on S, 6% on Hf", "0.43: filled, 51% on Mo, 39% on S, 11% on Hf"], "r²SCAN+rVV10 with spin–orbit coupling": ["0.28 (×2): filled", "0.40 (×2): filled", "0.43 (×2): filled"]}, "charge_correction_eV": 3.21, "nearest_atoms": ["Hf 0.00 0.00 0.00", "S 0.00 1.87 1.61", "S 1.62 -0.94 1.61", "S -1.62 -0.94 1.61", "S 0.00 1.87 -1.61", "S 1.62 -0.94 -1.61", "S -1.62 -0.94 -1.61", "Mo -1.56 2.72 0.00", "Mo 1.57 -2.71 0.00", "Mo 3.13 -0.01 0.00", "Mo 1.56 2.72 0.00", "Mo -3.13 -0.01 0.00", "Mo -1.58 -2.71 0.00"]}], "run_times": ["r²SCAN+rVV10 single point in our DFT code (48 atoms): 12 s on 4 vCPUs (AMD EPYC).", "r²SCAN+rVV10 rough relaxations of the search, up to eight in turn, in our DFT code, 15 runs (48 atoms): 67 to 967 s each on 4 vCPUs (AMD EPYC 9755).", "relaxations with a learned potential, and not DFT (48 atoms): 3 s on one shared H100.", "r²SCAN+rVV10 single point in our DFT code, 6 runs (108 atoms): 25 to 114 s each on 16 vCPUs (AMD EPYC, AMD EPYC 9755, Intel Xeon Platinum 8488C).", "r²SCAN+rVV10 relaxation in our DFT code, 8 runs (108 atoms): 53 to 192 s each on 16 vCPUs (AMD EPYC 9755, Intel Xeon 6975P-C).", "HSE06 single point in our DFT code (108 atoms): 11 s on one H200.", "HSE06 relaxation in our DFT code, 9 runs (108 atoms): 11 to 39 s each on one H100.", "HSE06 search for a lower electronic state in our DFT code, 4 runs (108 atoms): 29 to 36 s each on one H100.", "r²SCAN+rVV10 search for a lower electronic state in our DFT code, 4 runs (108 atoms): 290 to 473 s each on 16 vCPUs (AMD EPYC 9755).", "screened hybrid single point in our DFT code (108 atoms): 22 s on one H200.", "screened hybrid single point with a search for a lower electronic state in our DFT code, 4 runs (108 atoms): 30 to 75 s each on one H100.", "rev-vdW-DF2 single point in our DFT code (108 atoms): 20 s on 16 vCPUs (AMD EPYC).", "rev-vdW-DF2 relaxation with a search for a lower electronic state in our DFT code, 4 runs (108 atoms): 78 to 263 s each on 16 vCPUs (AMD EPYC 9755, Intel Xeon 6975P-C).", "r²SCAN+rVV10 spin–orbit single point in our DFT code (108 atoms): 13 s on one H200.", "r²SCAN+rVV10 spin–orbit single point with a search for a lower electronic state in our DFT code, 4 runs (108 atoms): 16 to 70 s each on one H100."]}